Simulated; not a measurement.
{"formula": "NdMn2Ge2", "space_group": "I4/mmm", "property": "magnetic ground state among collinear orders", "method": {"name": "r²SCAN", "program": "our DFT code", "known_error": "On metals of V to Ni other than oxides and halides in our tests, it told rightly whether a magnet has a net moment or is an antiferromagnet in 82 of 96, made strong magnets' net moments 14% too large on average, and gave moments to 13 of 22 that have no magnetic order. Its competing phases and elements may have used one too. Put on one zero, their energies agreed within 0.13 meV per atom in nine of ten, but about one magnetic run in fifty ended in another state."}, "notes": ["The moments are spins alone, and a site's is that within a sphere whose radius is about 0.4 of its atom's shortest bond.", "Nd is calculated as trivalent, with its 4f electrons held in the core, so their moment and levels are left out. Its PAW file is pslibrary's, regenerated with an added f projector that was set by agreement with VASP.", "r²SCAN can give a metal moments that are too large, or that the real one lacks, and can choose the wrong order.", "r²SCAN's large moments on Mn made several metals' volumes over 5% too large in our tests."], "caution": "Some of these results are doubtful; see the notes after them.", "values": {"magnetic_order_without_4f_moments": "antiferromagnetic", "kind_of_order_is_decided_in_this_method": true, "net_moment_without_4f_moments_μB_per_formula_unit": 0.0, "site_moments_without_4f_moments_μB": {"Mn": [3.64, -3.64]}, "list_of_orders": [{"order": "the ground state's order (spins opposed in all of the Mn–Mn pairs at 2.95 Å and half at 5.55 Å)", "energy_meV_per_magnetic_atom": -61}, {"order": "spins opposed in all of the Mn–Mn pairs at 2.95 Å and all at 5.55 Å", "energy_meV_per_magnetic_atom": -49}, {"order": "spins opposed in all of the Mn–Mn pairs at 2.95 Å and none at 5.55 Å", "energy_meV_per_magnetic_atom": -37}, {"order": "spins opposed in half of the Mn–Mn pairs at 2.95 Å and half at 5.55 Å", "energy_meV_per_magnetic_atom": -29}, {"order": "parallel spins", "energy_meV_per_magnetic_atom": 0}]}, "structure": {"cell": {"a": 4.169, "c": 10.937}, "sites": [["Nd", "2a", 0, 0, 0], ["Mn", "4d", 0, 0.5, 0.25], ["Ge", "4e", 0, 0, 0.3819]], "relaxed_in": "r²SCAN", "starting_structure": "a calculated one from the Materials Project"}, "ground_state": {"method": "r²SCAN", "program": "our DFT code", "energy_above_hull_meV_per_atom": 0}, "notes_on_the_results": {"notes": ["By their coarse meshes of k-points, the list's energies can be several meV off.", "Spins are opposed in all of the Mn–Mn pairs at 2.95 Å and in none at 4.17 Å.", "This is the lowest state found from nine collinear starts. The list's distances and energies, per Mn, are from rougher runs with fewer k-points, on the structure relaxed from parallel spins. With the two compared states relaxed and with the full k-points, this state lies 76 meV per Mn below parallel spins. The list leaves out further states, from +5.8 up.", "In its magnetic order, a distortion shifts atoms by up to 0.03 Å, which is averaged out in the structure that is given."]}}